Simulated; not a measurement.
{"formula": "NiAu3As8", "space_group": "R-3", "property": "optical response and colour of a metal", "method": {"name": "r²SCAN", "program": "dft", "known_error": "In our tests on 21 metals, its reflectance near 633 nm missed the measured one by 4 percentage points in the median, but by 19 to 28 in copper, TiN and AuAl₂, and in an earlier test by 38 in VN."}, "notes": ["The spectrum is that of independent particles, without local fields or spin–orbit coupling. The free electrons' damping isn't calculated, but taken as 0.1 eV. The transitions between bands are smeared by 0.1 eV, and their lifetimes, which would smooth peaks and dips, are left out.", "A reflectance is a flat surface's at normal incidence, and the colour is that of its mirror reflection in daylight. They and ε are means over polarisations. The film is free-standing and has that mean ε, and the sunlight is AM1.5G. The sphere is far smaller than the wavelength, and a value for a range is a mean over photon energy.", "r²SCAN puts the filled d bands of Au too high, so any transitions from them begin too low, in a true metal by some tenths of an eV.", "The lowest plasmon is taken as the first energy at which ε₁ rises through zero with an ε₂ under 2, or under 5 if that zero is sharp. The strongest peak of energy loss can lie far higher. Over 8 eV ε₁ often grazes zero, so the plasmon can be many eV wide, and another zero could have counted. Its energy hasn't been tested against measurement."], "values": {"unscreened_plasma_energy_of_free_electrons_eV": 4.67, "least_unscreened_plasma_energy_over_polarisations_eV": 4.53, "polarisation_of_plasmon_and_onset": "none, as they are those of the mean ε", "lowest_plasmon_eV": 18.59, "interband_onset_eV": null, "reflectance_percent": {"450 nm": 59, "550 nm": 59, "633 nm": 57, "650 nm": 57}, "permittivity_at_633_nm": {"ε1": 4.8, "ε2": 29}, "interband_ε2": {"0.5 eV": 35, "0.75 eV": 21, "1 eV": 20, "1.25 eV": 25, "1.5 eV": 30, "2 eV": 29, "3 eV": 21, "5 eV": 6.9}, "colour_CIELAB": {"L*": 81, "a*": 0, "b*": -1, "C*": 1}, "sunlight_absorbed_by_an_opaque_piece_percent": 41, "daylight_through_a_10_nm_film_percent": 15, "width_of_hyperbolic_range_eV": 0.0, "absorption_of_a_small_sphere_in_water_um2_per_um3": {"400 to 700 nm": 10, "700 to 1350 nm": 4.4}, "mean_interband_ε2_from_800_to_2500_nm": 25}, "structure": {"cell": {"a": 8.65, "c": 10.604}, "sites": [["Ni", "3a", 0, 0, 0], ["Au", "9e", 0.5, 0, 0], ["As", "6c", 0, 0, 0.386], ["As", "18f", 0.0154, 0.2443, 0.8777]], "relaxed_in": "r²SCAN", "starting_structure": "a calculated one, made by putting other elements into a structure from the Materials Project or the Crystallography Open Database and relaxing it with the learned potential PET-OMat"}, "ground_state": {"method": "r²SCAN", "program": "dft", "energy_above_hull_meV_per_atom": 38, "magnetic_order": "none"}, "notes_on_the_results": {"notes": ["The free electrons' plasma energy is 4.67 eV (4.7 across c and 4.5 along c). The mean ε₁ first rises through zero at 0.93 eV, but with an ε₂ of 21 that is too damped to count as a plasmon. The lowest zero that is sharp, or has little loss, is the plasmon at 18.59 eV.", "Up to 8 eV, the mean ε₂ of the transitions between bands has a local peak of 30 at 1.6 eV. It is already over 1 at 0.3 eV, the lowest energy that is looked at, so no onset is given. A clear window, in which it stays under 1 just above the plasmon, is looked for only where the plasmon lies under 5 eV.", "The absorption of a small sphere of it in water has no strong, clear peak between 0.5 and 5 eV, but rises to 78 μm² per μm³ by 5 eV. The sphere's plasmon needs ε₁ near −3.5 and a small ε₂.", "From 2.29 eV to 2.70 eV, ε₁ is negative for one polarisation and positive for another, and that is the widest of several such stretches. But to count as hyperbolic it has to be larger in size than ε₂ in both, and no such range is 0.05 eV wide. Within that stretch it comes nearest at 2.60 eV, where ε is −2.5 + 24i across c and 1.2 + 25i along c."]}, "run_times": {"this_property": ["r²SCAN single point with independent-particle optics (12 atoms, 250 k-points, 172 bands, k·p interpolation between the k-points): 2.2 min on 4 vCPUs (AMD EPYC)."]}}